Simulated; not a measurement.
{"formula": "Nb4P2S21", "space_group": "C2", "property": "band gap", "method": {"name": "HSE06, without phonons or spin–orbit coupling, but for the values that name the coupling", "program": "dft", "known_error": "In our tests on 150 semiconductors to which it gave 1 to 4 eV, HSE06 missed the measured gap by 0.3 eV on average, and was up to about 1 eV too narrow in ionic ones."}, "notes": ["Coordinates of k are in the reciprocal axes of the conventional cell."], "values": {"band_gap_eV": 2.17, "gap_type": "direct", "valence_top_at": "zone-boundary point k = (0.5, 0.5, 0)", "conduction_bottom_at": "zone-boundary point k = (0.5, 0.5, 0)", "least_direct_gap_eV": 2.17, "band_gap_with_spin_orbit_eV": 2.17}, "structure": {"cell": {"a": 26.099, "b": 7.507, "c": 13.047, "beta": 103.06}, "sites": [["Nb", "4c", 0.1427, 0, 0.1776], ["Nb", "4c", 0.1427, 0.878, 0.97], ["Nb", "4c", 0.1427, 0.0035, 0.4702], ["Nb", "4c", 0.1435, 0.88, 0.678], ["P", "4c", 0.1087, 0.3307, 0.3083], ["P", "4c", 0.1103, 0.549, 0.8081], ["S", "4c", 0.0015, 0.4396, 0.1541], ["S", "4c", 0.0547, 0.3355, 0.7755], ["S", "4c", 0.0528, 0.5428, 0.2837], ["S", "4c", 0.0719, 0.8138, 0.0689], ["S", "4c", 0.0719, 0.064, 0.5689], ["S", "4c", 0.0727, 0.0685, 0.014], ["S", "4c", 0.0721, 0.087, 0.2919], ["S", "4c", 0.0729, 0.7913, 0.7904], ["S", "4c", 0.0736, 0.8088, 0.5154], ["S", "4c", 0.1482, 0.5342, 0.96], ["S", "4c", 0.1499, 0.343, 0.1955], ["S", "4c", 0.1486, 0.3506, 0.4586], ["S", "4c", 0.1536, 0.5346, 0.6992], ["S", "4c", 0.1593, 0.1005, 0.8326], ["S", "4c", 0.1595, 0.7807, 0.3319], ["S", "4c", 0.2113, 0.8928, 0.8548], ["S", "4c", 0.2108, 0.9905, 0.3546], ["S", "4c", 0.2126, 0.0658, 0.083], ["S", "4c", 0.2123, 0.0757, 0.6281], ["S", "4c", 0.2125, 0.808, 0.1281], ["S", "4c", 0.2134, 0.818, 0.5829]], "relaxed_in": "r²SCAN+rVV10", "starting_structure": "a calculated one from the Materials Project"}, "ground_state": {"method": "r²SCAN+rVV10", "program": "dft", "energy_above_hull_meV_per_atom": 0, "band_gap_eV": 1.44, "magnetic_order": "none"}, "notes_on_the_results": {"notes": ["Spin–orbit coupling doesn't change the gap in r²SCAN on this structure, and so is taken not to change HSE06's."]}, "run_times": {"this_property": ["HSE06 single point with band energies (54 atoms, 6 k-points, bands at 4 k-points): 75 s on 32 vCPUs (AMD EPYC).", "r²SCAN single point, 2 runs (54 atoms): 8 s (9 k-points) and 25 s (36 k-points) on 16 vCPUs (AMD EPYC).", "r²SCAN single point with band energies, 3 runs (54 atoms, 9 k-points): from 24 s (bands at 17 k-points) to 66 s (bands at 37 k-points) on 16 vCPUs, summing to 2.6 min.", "r²SCAN+SOC single point with band energies (54 atoms, 9 k-points, with a search for the band edges over many further k-points): 17 min on 16 vCPUs (Intel Xeon).", "Together these used 5.9 vCPU-hours.", "Of these, the runs added for a study of the band edges with spin–orbit coupling (methods run: r²SCAN, r²SCAN+SOC) used 5.2 vCPU-hours.", "A calculation may also rest on runs that weren't added for it."]}}